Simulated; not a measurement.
{"formula": "KF", "space_group": "Fm-3m", "property": "the gap in a hybrid that is tuned to an exact condition in this crystal", "method": {"name": "an optimally tuned hybrid, starting from the crystal as relaxed in r²SCAN", "program": "Our DFT code; Quantum ESPRESSO 7.5 and the patched development version 8.0dev_s227 for the tuning; Wannier90 4.0.3", "run_in": "an optimally tuned hybrid", "in_general": "It is a PBE-based variant of Wing et al.'s hybrid (arXiv:2012.03278). Exact exchange has a share 1/ε∞ at long range. At short range it is tuned until removing an electron from a valence Wannier function costs its level's depth. Elements beyond Ni bring spin–orbit coupling. On 16 simple solids' measured cells, ours missed measured gaps by 0.13 eV on average, 0.4 at worst, allowing for omitted zero-point motion. Quantum ESPRESSO gives the energies, Wannier90 the function, pydefect the images' term and our DFT code the bands. Our own scripts find the share and the function's level and spread, and take spin–orbit coupling and off-mesh edges from a simpler hybrid.", "caveats": ["With r²SCAN's permittivity in place of a hybrid's, this version's gaps lay 0.1 eV under the published method's on average in 16 solids, and 0.3 eV under at most."]}, "notes": ["The crystal as relaxed in r²SCAN was calculated, with no atom moved, in a hybrid based on PBE whose share of exact exchange changes smoothly with the distance between electrons, from one value to another, and is half-way at 1.3 Å. That distance, set by a range parameter of 0.2 per bohr, is held fixed. Quantum ESPRESSO and Wannier90 tuned the share, and our DFT code gave the bands.", "The share at short range was tuned on a Wannier function of the topmost isolated valence bands (3 per formula unit), the one whose mean level was highest in a first trial. Its centre is at F, and its spread is 0.74 Å².", "This is the gap of a rigid lattice. Zero-point motion narrows MgO's by 0.5 eV and LiF's by 1.2 (Miglio et al., arXiv:2011.12765; Engel et al., arXiv:2205.04265)."], "structure": {"cell": {"a": 5.318}, "sites": [["K", "4a", 0, 0, 0], ["F", "4b", 0.5, 0.5, 0.5]], "relaxed_in": "r²SCAN", "starting_structure": "a measured one from the Crystallography Open Database"}, "values": {"band_gap_by_the_optimally_tuned_hybrid_in_eV": 11.69, "excess_of_the_least_direct_gap_over_the_band_gap_by_the_optimally_tuned_hybrid_in_eV": 0, "tuned_share_of_exact_exchange_at_short_range_in_%": 45.3, "spread_of_the_Wannier_function_that_it's_tuned_on_in_Å²": 0.74}, "notes_on_the_results": {"notes": ["At long range the share is 51.7%, the inverse of the electronic permittivity, which by perturbation theory in r²SCAN is 1.94.", "In exact theory, taking an electron out of the highest filled level costs just that level's depth. A solid's bands are too spread out to show whether a hybrid obeys this, so it is asked of the function. In a cell of 26 atoms, with 1.36 eV added for the hole's periodic images, taking the electron out cost 0.25 eV more than the depth at a share of 41%, and 0.04 eV less than the depth at a share of 46%. A straight line through those gives the tuned share, 45.3%. An error of a tenth in the images' term would move that by 2.4 points.", "Band gap in the tuned hybrid, without spin–orbit coupling: 11.69 eV, direct, at Γ."]}, "run_times": {"this_calculation": ["Our DFT code, r²SCAN DFPT permittivity and Born charges with their ground state (2 atoms, 6×6×6 k-mesh): 3 s on 4 vCPUs (Intel Xeon).", "pydefect, image-charge correction: 2 s on 4 vCPUs (AMD EPYC).", "Our DFT code, PBE-based global hybrid single point with band energies (2 atoms, 5×5×5 k-mesh, bands at 4 k-points): 3 s on 16 vCPUs (AMD EPYC).", "Our DFT code, range-separated hybrid single point (2 atoms, 5×5×5 k-mesh): 2 s on 16 vCPUs (Intel Xeon)."]}}